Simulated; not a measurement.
{"formula": "Ca4NiO6", "space_group": "R-3c", "property": "refractive index and optical absorption", "method": {"name": "r²SCAN+U by independent particles, moved to HSE06's gap, without excitons, local fields, phonons or spin–orbit coupling", "program": "dft", "known_error": "In our test on pyrite, in which so large a shift was set by d levels, this method put the edge of absorption over 1 eV too high."}, "notes": ["The onsets share the error of HSE06's gap. In our tests on eight compounds of Cr, Fe, Co or Ni without moments, HSE06's gap was always wider than the measured one, by 0.5 to 2.3 eV, about as much as it lay above plain r²SCAN's.", "The remaining notes are on the crystal's structure and ground state.", "In a compound of low-spin Fe, Co or Ni without moments, the gap in r²SCAN+U can be too wide as well as too narrow."], "caution": "Some of these results are doubtful; see the notes after them.", "structure": {"cell": {"a": 9.093, "c": 11.076}, "sites": [["Ca", "6a", 0, 0, 0.25], ["Ca", "18e", 0.3714, 0, 0.25], ["Ni", "6b", 0, 0, 0], ["O", "36f", 0.0296, 0.1847, 0.4005]], "relaxed_in": "r²SCAN+U (U = 2.4 eV on Ni)", "starting_structure": "a guess, made by putting other elements into another crystal's structure, and relaxing or resizing it with learned potentials"}, "values": {"refractive_index_at_long_wavelengths": 2.19, "electronic_permittivity": 4.82, "refractive_index_at_589_nm": 2.36, "refractive_index_at_589_nm_by_polarisation": {"across c": 2.35, "along c": 2.39}, "birefringence_at_long_wavelengths": 0.026, "birefringence_at_589_nm": 0.039, "abbe_number": 7.4, "onset_of_direct_absorption_at_1_per_μm_eV": 3.05, "onset_above_band_gap_eV": 0.03, "onset_of_direct_absorption_at_10_per_μm_eV": 3.1, "direct_absorption_at_589_nm_per_μm": 0, "efficiency_of_an_ideal_solar_cell_0.5_μm_thick_by_direct_absorption_percent": 4.1}, "ground_state": {"method": "r²SCAN+U", "program": "dft", "energy_above_hull_meV_per_atom": 4, "magnetic_order": "none"}, "notes_on_the_results": {"notes": ["The shift to HSE06's gap, of 1.07 eV, is probably set by d or f levels. It would then be false for the other transitions, and this spectrum far from the real one.", "Every transition is moved up by 1.07 eV, which makes the least direct gap 3.03 eV, as in HSE06. That is also its band gap.", "The transition across r²SCAN+U's least direct gap, at Γ, is weak: its Kane energy 2|p|²/m is 0.11 eV, as a mean over polarisations (0.02 across c and 0.29 along c). Several states lie at each end, and the Kane energy is summed over those at one end. The first transition at that point whose mean Kane energy is 1 eV or more lies 0.69 eV higher. But absorption is strong just above that gap, so the transition across the least direct gap doesn't describe the edge.", "The polarisations' onsets lie close together: their spread, from where one reaches 1 per μm to where all do, is 0.03 eV.", "Up to 10 eV, the mean ε₂, smoothed, has peaks of 7.4 at 3.8 eV, 5.4 at 6.0 eV and 2.4 at 7.8 eV.", "Sunlight (AM1.5G) offers 1.7 mA/cm² above the band gap of 3.03 eV, of which a film 500 nm thick on a mirror, with no reflection at its front, absorbs 1.6. With only the radiative loss of a perfect absorber with that gap, a film's efficiency would be 4.1%.", "If this gap lies between the filled and the empty d levels of Ni, HSE06 may overstate it, since in pyrite it sets such levels over 1 eV farther apart than GW does (Zhang and Jiang, 2021, Front. Chem. 9, 747972). The onsets would then be too high, and the index too low."]}, "run_times": {"this_property": ["HSE06 single point (22 atoms, 32 k-points): 36 s on 16 vCPUs (AMD EPYC).", "r²SCAN+U single point with independent-particle optics, 2 runs (22 atoms, 128 k-points): 36 s (1 k-point for the optics, 81 empty bands) and 23 min (110 empty bands) on 4 vCPUs (AMD EPYC).", "Together these used 1.7 vCPU-hours."]}}